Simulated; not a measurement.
{"formula": "Zn2SnO4", "space_group": "P4_122", "property": "a dopant's or impurity's charge states, levels and formation energy", "of": {"defect": "Co on Zn's site", "site": ["Zn", "4a", 0, 0.225, 0]}, "series": ["Guests on Zn's site in Zn2SnO4 (P4_122)", "Co on Zn's site in different crystals"], "results": {"r²SCAN": {"method": {"name": "r²SCAN supercell at one k-point, searched from several starting structures in PBEsol, corrected for its size, and set against HSE06's band edges", "program": "VASP 6.6.1 for the supercells and the alignment of the band edges, and our DFT code for the host's permittivities, gap in HSE06 and competing phases, with our own scripts for the search, the relaxations and the size correction", "known_error": "As it's run here, against 45 measured levels of 3d metals on a site (19 in Si or Ge), this method was 0.21 eV off on average, or 17% of the gap (101% at worst), and mostly too high, where guessing mid-gap is 24% off. Any that it didn't find in the gap (8) count as at its edge. That missed our pass mark, since it often mistook the change from one guest to another. As it's run here, 30 levels of 3d metals were 0.19 eV from measured ones on average, or 22% of their mean depth, and mostly too high. Any that it didn't find in the gap (1) count as at its edge. The tests of the method as it's run here weren't blind: the calculation, and our rules for which values count, were refined after results on those cases had been seen, though nothing was fitted to them. With earlier builds and no larger supercell, a blind test passed our mark on 28 levels of Ti to Cu, nearly all in tetrahedral semiconductors, whose depths were 0.18 eV from measured ones on average (21% of the mean depth), though both in gaps of over 3.5 eV were 0.8 eV too high. Formation energies were checked only for 8 interstitial 3d metals in Si, and were 0.43 eV (16%) from measured ones on average, and mostly too low.", "formation_energies": "They are VASP's, and aren't shifted to our DFT code's, since no repeat in that code gave one. Only one of the host's elements is set by our DFT code's formation energy of the host. VASP's PAW files here are lighter, and on 247 binary compounds such files' formation energies differed from our DFT code's by 2% on average, but by up to 0.6 eV an ion in oxides."}, "values": {"stable_charges": null, "transition_levels": null, "formation_energy_with_fermi_level_at_valence_band_top_eV": null, "formation_energy_with_fermi_level_in_mid_gap_eV": null}}, "HSE06": {"method": {"name": "HSE06 supercell at one k-point, with the atoms relaxed from where r²SCAN left them after a search in PBEsol, and also from where the other hybrid did, and corrected for its size", "program": "Our DFT code, after the semilocal runs in VASP 6.6.1, with our own scripts for the search, the relaxations and the size correction", "known_error": "As it's run here, against 45 measured levels of 3d metals on a site (19 in Si or Ge), this method was 0.18 eV off on average, or 16% of the gap (101% at worst), where guessing mid-gap is 24% off. Any that it didn't find in the gap (7) count as at its edge. That missed our pass mark, since it often mistook the change from one guest to another. As it's run here, 30 levels of 3d metals were 0.18 eV from measured ones on average, or 21% of their mean depth. Any that it didn't find in the gap (5) count as at its edge. The tests of the method as it's run here weren't blind: the calculation, and our rules for which values count, were refined after results on those cases had been seen, though nothing was fitted to them."}, "values": {"stable_charges": null, "transition_levels": null}}, "DD-RSH-CAM": {"method": {"name": "DD-RSH-CAM supercell at one k-point, with the atoms relaxed from where r²SCAN left them after a search in PBEsol, and also from where the other hybrid did, and corrected for its size", "program": "Our DFT code, after the semilocal runs in VASP 6.6.1, with our own scripts for the search, the relaxations and the size correction", "known_error": "As it's run here, against 42 measured levels of 3d metals on a site (19 in Si or Ge), this method was 0.23 eV off on average, or 19% of the gap (89% at worst), where guessing mid-gap is 24% off. Any that it didn't find in the gap (7) count as at its edge. That missed our pass mark, since it often mistook the change from one guest to another. It gave no value for 3 more. As it's run here, 27 levels of 3d metals were 0.44 eV from measured ones on average, or 51% of their mean depth. We count that as a miss. Any that it didn't find in the gap (7) count as at its edge. It gave no value for 3 more, which may be the harder ones. The tests of the method as it's run here weren't blind: the calculation, and our rules for which values count, were refined after results on those cases had been seen, though nothing was fitted to them."}, "values": {"stable_charges": null, "transition_levels": null}}}, "explaining_quantities": {"about": "These are for the first supercell, and the charges that came out stable, except those whose energy is only an estimate. Each functional relaxes from the last one's structure, and stops once it's predicted to gain under 8 meV more (16 in r²SCAN, after its first step), so distances may be a few hundredths of an Å off its own minimum, or still the last one's. One k-point can split bonds that should be equal, by as much as 6% for a soft centre in a narrow gap, and so a splitting of that size doesn't show a real distortion. A guest's move off its site may be false too. Orbitals are Kohn–Sham ones at the supercell's one k-point, which misses the band edges, and count from that functional's own valence-band top with no correction for the cell's charge, so they aren't transition levels. The nearest atoms needn't all be bonded.", "host_band_edges_on_r²SCAN's_structure_with_the_mean_potentials_aligned": {"r²SCAN": {"valence_band_top_eV": 0.0, "conduction_band_bottom_eV": 2.01}, "HSE06": {"valence_band_top_eV": -0.96, "conduction_band_bottom_eV": 2.31}}, "r²SCAN": {"moments_and_shares": "within VASP's atomic spheres", "nearest_atoms_of_the_replaced_atom_Å": {"O": [2.05, 2.05, 2.11, 2.11, 2.22, 2.22]}, "by_charge": {"+2": {"is_settled": false, "nearest_atoms_Å": {"O": [1.91, 1.96, 1.96]}, "guest_off_its_site_Å": 0.11, "largest_move_of_a_host_atom_Å": 0.22, "the_cell's_moment_μB": 1, "moment_on_the_guest_μB": 0.77, "highest_filled_orbital": {"eV": -0.07, "percent_on_the_guest": 0}, "lowest_empty_orbital": {"eV": 0.16, "percent_on_the_guest": 66}}, "+1": {"is_settled": false, "nearest_atoms_Å": {"O": [1.95, 1.95, 1.96, 1.96, 1.97, 1.97]}, "guest_off_its_site_Å": 0.14, "largest_move_of_a_host_atom_Å": 0.2, "the_cell's_moment_μB": 0, "highest_filled_orbital": {"eV": 0.1, "percent_on_the_guest": 62}, "lowest_empty_orbital": {"eV": 2.56, "percent_on_the_guest": 72}}, "0": {"is_settled": false, "nearest_atoms_Å": {"O": [1.98, 1.99, 2.0, 2.01, 2.14, 2.21]}, "guest_off_its_site_Å": 0.12, "largest_move_of_a_host_atom_Å": 0.15, "percent_of_the_trapped_carrier_on_the_guest": 73}}}, "HSE06": {"moments_and_shares": "Hirshfeld's and Voronoi's, in our DFT code", "nearest_atoms_of_the_replaced_atom_Å": {"O": [2.05, 2.05, 2.11, 2.11, 2.22, 2.22]}, "by_charge": {"+2": {"is_settled": false, "nearest_atoms_Å": {"O": [1.88, 1.88, 1.88, 1.88, 1.94, 1.94]}, "guest_off_its_site_Å": 0.11, "largest_move_of_a_host_atom_Å": 0.24, "the_cell's_moment_μB": 1, "moment_on_the_guest_μB": 1.1, "highest_filled_orbital": {"eV": -0.04, "percent_on_the_guest": 0}, "lowest_empty_orbital": {"eV": 2.32, "percent_on_the_guest": 80}}, "+1": {"is_settled": false, "nearest_atoms_Å": {"O": [1.93, 1.93, 1.95, 1.95, 1.97, 1.96]}, "guest_off_its_site_Å": 0.12, "largest_move_of_a_host_atom_Å": 0.2, "the_cell's_moment_μB": 0, "highest_filled_orbital": {"eV": -0.04, "percent_on_the_guest": 0}, "lowest_empty_orbital": {"eV": 3.97, "percent_on_the_guest": 1}}, "0": {"is_settled": false, "nearest_atoms_Å": {"O": [2.07, 2.07, 2.1, 2.1, 2.18, 2.18]}, "guest_off_its_site_Å": 0.05, "largest_move_of_a_host_atom_Å": 0.02, "the_cell's_moment_μB": 3, "moment_on_the_guest_μB": 2.69, "highest_filled_orbital": {"eV": 0.88, "percent_on_the_guest": 80}, "lowest_empty_orbital": {"eV": 4.04, "percent_on_the_guest": 0}}}}, "DD-RSH-CAM": {"moments_and_shares": "Hirshfeld's and Voronoi's, in our DFT code", "nearest_atoms_of_the_replaced_atom_Å": {"O": [2.05, 2.05, 2.12, 2.12, 2.22, 2.22]}, "by_charge": {"+2": {"is_settled": false, "nearest_atoms_Å": {"O": [1.93, 1.95, 1.97, 2.01, 2.1, 2.12]}, "guest_off_its_site_Å": 0.15, "largest_move_of_a_host_atom_Å": 0.28, "the_cell's_moment_μB": 3, "moment_on_the_guest_μB": 3.4, "highest_filled_orbital": {"eV": -0.04, "percent_on_the_guest": 0}, "lowest_empty_orbital": {"eV": 3.23, "percent_on_the_guest": 1}}, "+1": {"is_settled": false, "nearest_atoms_Å": {"O": [1.97, 1.97, 1.99, 1.99, 2.09, 2.09]}, "guest_off_its_site_Å": 0.06, "largest_move_of_a_host_atom_Å": 0.15, "the_cell's_moment_μB": 4, "moment_on_the_guest_μB": 3.42, "highest_filled_orbital": {"eV": -0.04, "percent_on_the_guest": 0}, "lowest_empty_orbital": {"eV": 5.46, "percent_on_the_guest": 0}}, "0": {"is_settled": false, "nearest_atoms_Å": {"O": [2.08, 2.08, 2.11, 2.12, 2.18, 2.18]}, "guest_off_its_site_Å": 0.05, "largest_move_of_a_host_atom_Å": 0.01, "the_cell's_moment_μB": 3, "moment_on_the_guest_μB": 2.78, "highest_filled_orbital": {"eV": 0.22, "percent_on_the_guest": 51}, "lowest_empty_orbital": {"eV": 5.53, "percent_on_the_guest": 0}}}}}, "structure": {"host": {"relaxed_in": "r²SCAN", "relaxed_by": "our DFT code", "cell": {"a": 6.133, "c": 8.615}, "sites": [["Zn", "4a", 0, 0.225, 0], ["Zn", "4c", 0.2538, 0.2538, 0.375], ["Sn", "4b", 0.5, 0.2339, 0], ["O", "8d", 0.0103, 0.2554, 0.7561], ["O", "8d", 0.2574, 0.4776, 0.9901]], "starting_structure": "a calculated one from the Alexandria database"}, "defect_in_r²SCAN": {"supercell_vectors_Å": [[6.133, 6.133, -8.615], [6.133, -6.133, -8.615], [-6.133, 6.133, -8.615]], "the_16_nearest_atoms_from_the_guest_by_charge_Å": {"+2, not settled": [["O", 1.39, -1.3, -0.01], ["O", 0.01, 0.08, -1.9], ["O", -1.39, -1.3, 0.01], ["O", -0.01, 0.09, 1.9], ["O", 1.43, 1.35, -0.06], ["O", -1.43, 1.35, 0.06], ["Zn", -1.4, -1.49, 2.18], ["Zn", 1.4, -1.49, -2.18], ["Sn", 1.44, 1.6, -2.17], ["Sn", -1.44, 1.6, 2.17], ["Sn", 3.06, -0.05, 0.02], ["Sn", -3.06, -0.05, -0.02], ["O", 2.87, 0.07, -2.05], ["O", -2.88, 0.07, 2.05], ["Zn", -1.52, -3.06, -1.1], ["Zn", 1.52, -3.06, 1.1]], "+1, not settled": [["O", -1.41, -1.34, 0.02], ["O", 1.42, -1.34, -0.03], ["O", 0.03, 0.05, -1.96], ["O", -0.02, 0.05, 1.96], ["O", -1.44, 1.34, 0.06], ["O", 1.45, 1.34, -0.06], ["Zn", -1.36, -1.52, 2.15], ["Zn", 1.37, -1.52, -2.16], ["Sn", -1.42, 1.55, 2.16], ["Sn", 1.43, 1.55, -2.17], ["Sn", -3.04, -0.08, -0.01], ["Sn", 3.05, -0.08, 0.0], ["O", -2.9, 0.06, 2.06], ["O", 2.9, 0.06, -2.06], ["Zn", 1.53, -3.05, 1.06], ["Zn", -1.52, -3.05, -1.07]], "0, not settled": [["O", -1.47, -1.33, 0.03], ["O", 0.03, 0.07, -1.99], ["O", -0.05, 0.09, 2.0], ["O", 1.48, 1.36, -0.06], ["O", 1.57, -1.46, -0.05], ["O", -1.62, 1.5, 0.09], ["Zn", 1.35, -1.5, -2.1], ["Zn", -1.36, -1.48, 2.13], ["Sn", 1.42, 1.57, -2.15], ["Sn", -1.44, 1.59, 2.15], ["Sn", 3.05, -0.09, 0.01], ["Sn", -3.05, -0.03, 0.0], ["Zn", -1.54, -3.0, -1.06], ["Zn", 1.55, 0.07, 3.21], ["Zn", -1.57, 0.06, -3.2], ["O", 2.91, 0.09, -2.06]]}}}, "notes": {"on all the methods": ["Charges from +3 to −1 were calculated, in a supercell of 112 atoms whose images lie 12.2 Å apart. There, at one mean-value k-point, away from Γ, VASP relaxed 65 defect structures with PBEsol, and then, with r²SCAN, the best at each charge that the defect held. A relaxation stops, often at its first step in the second functional, once it is predicted to gain under 4 meV more in the first or 8 meV in the second (16 after its first step), and that gain is counted. One that runs out of steps may have up to 50 meV left. The size correction (after Kumagai and Oba) uses a static permittivity of 10.9. Each of two sites of Zn had its own search through the charges. The numbers here are for the site Zn1, on which the defect costs least in PBEsol at a charge of +1.", "The levels on the other site are only for information, and are from r²SCAN's energies, counted from HSE06's valence-band top. On Zn2 it costs 0.82 eV more in mid-gap, and has (+2/+1) at 0.76 eV; (+1/0) at 1.73 eV.", "Only the nearest neighbours are listed, so longer bonds may be left out.", "An element's sites are numbered in the order in which the structure lists them.", "Every value leaves out spin–orbit coupling, which in r²SCAN hardly changes the host's gap.", "The host was relaxed with its symmetry kept. On a coarser k-mesh that both codes took, VASP's gap with the supercell's PAW files differs from our DFT code's in HSE06 by −0.052 eV (−1.6%), and in DD-RSH-CAM by −0.070 eV (−1.5%). The conduction-band bottom is set by our DFT code's gap, so depths below it from VASP's cells would change by as much against VASP's own.", "DD-RSH-CAM's share of exact exchange comes from the electronic permittivity in r²SCAN, and wasn't made self-consistent. Fitted to the screening in the random-phase approximation on r²SCAN's bands, its inverse range is 1.46 Å⁻¹.", "The search can miss a lower structure. In the quickest 59 settled defects of a random sample, twelve further random starting structures at each charge that they held lowered the least energy at some Fermi level by over 0.1 eV in 8, in r²SCAN's first supercell, and by up to 1.3 eV (26% of that gap). This record's search had no such random structures.", "To scale any error here, 0.1 eV is 3.1% of this crystal's gap in HSE06. The tests and other runs of ours that the methods' notes cite mostly used earlier builds of the programs."], "on r²SCAN": ["At a charge of 0, HSE06's search found another spin lower, by up to 0.80 eV. That may not have been run or counted in r²SCAN, so its energy there may be too high, and a level wrong or missing.", "The band edges are HSE06's, by our DFT code, 3.3 eV apart, with the top placed by VASP. Aligned by the mean electrostatic potential, HSE06's valence-band top lies 0.96 eV below r²SCAN's, and its conduction-band bottom 0.30 eV above r²SCAN's, whose gap is 2.01 eV with the supercell's settings. Unless it is said below, a deep level stays put while those edges move, so its depth changes by that edge's shift.", "The defect's levels aren't settled, since at a charge of 0 a run didn't finish or didn't settle.", "The study goes on without counting those runs of the defect, so none of the numbers below is settled. As the Fermi level rises through the gap, the defect's charge goes from +2 to +1, then 0. (+2/+1) lies 0.67 eV above the valence-band top and 2.60 eV below the conduction-band bottom. (+1/0) lies 2.59 eV above the valence-band top and 0.68 eV below the conduction-band bottom: its electron traps itself on a single Co (one with 6 O neighbours). That comes from the closed shell's own orbital, counted from the band edge, which avoids the self-interaction that spreads such a carrier. This level moves with that edge, so HSE06's shift is no part of its depth.", "At a charge of +1, it has 6 O at 1.95 to 1.97 Å, where Zn had 6 O at 2.05 to 2.21 Å. At a charge of +2, with one unpaired electron and 72% of the atoms' spin on one Co, it has 6 O at 1.90 to 1.96 Å, where Zn had 6 O at 2.05 to 2.21 Å. At a charge of 0 the defect has the trapped electron. 73% of its orbital is on one Co, with 16% in all on two O nearby. The Co's 6 bonds to O, of 1.95 to 1.97 Å, lengthen by between 0.03 and 0.23 Å.", "Formation energy, not settled: −0.66 eV with the Fermi level in mid-gap (−2.97 eV at the valence-band top and 0.29 eV at the conduction-band bottom), under the conditions of growth that favour the defect most, with chemical potentials, counted from the elements at 0 K, of 0.00 eV for Co and −0.85 eV for Zn, in equilibrium with elemental Co, solid ZnCo₂O₄ from the Materials Project and solid ZnO from the Materials Project. Where the energy is below zero, the defect would form until it had moved the Fermi level. These energies put the crystal 7 meV per atom above its competing phases of other formulas, which is within the functional's error, so it is taken as level with them, which narrows the chemical potentials' range or fixes them.", "At a charge of 0 the defect can capture a hole from the valence-band top, which frees 2.59 eV. Its luminescence isn't settled, since its levels aren't, so these numbers are only for information. The atoms then move, by 1.8 amu^½ Å in mass-weighted distance, and give 0.95 eV to phonons, so the emission peaks at 1.64 eV. Of that relaxation, 0.27 eV is the correction for the cell's size, mostly for the ions' polarisation beyond it. The motion and its forces are only those within the cell. By the forces that set off that motion, the phonons' mean energy is 54 meV, and so the Huang–Rhys factor is 18. That makes the band 0.53 eV wide at half its height in the cold, and 0.60 eV at 300 K. The two states' parabolas cross 0.70 eV up, which is the classical barrier to capture without light. Any error in HSE06's gap passes into these energies.", "At a charge of 0 and −1 at least one starting structure didn't settle, or moved atoms too far out for this cell, and is left out. Where Co has a partly filled d or f shell, its levels are less sure, since r²SCAN misplaces such a shell.", "The chemical potentials rest on energies at 0 K in r²SCAN, by our DFT code, of the elements, the host and any competing phases, each relaxed within its symmetry and searched for lower magnetic states in small cells. Those phases were picked from lists of known and predicted crystals by earlier calculations and learned potentials' estimates, so one may have been missed. Unmeasured cells that seem to be only the host with a little of the guest weren't counted.", "The potentials depend on a compound of which our lists have no measured structure. If it isn't really so stable, the defect would usually cost less."], "on HSE06": ["The defect's levels aren't settled, since at a charge of 0 a run didn't finish or didn't settle. The study goes on without counting those runs of the defect, so none of the numbers below is settled.", "Our DFT code then relaxed the perfect cell and six of the defect's structures in HSE06, on the same lattice. The perfect cell's atoms moved by up to 0.02 Å, which gained 0.13 eV, and the defect's structures were given the same moves beforehand. The valence-band top and the gap of 3.31 eV are HSE06's by our DFT code for the crystal's own cell, whose atoms were relaxed likewise, but on a k-mesh and with its symmetry kept. That widened the gap by 0.04 eV.", "At each structure's end our DFT code searched for a lower electronic state, with the net spin free. The atoms were held in that search, so it can miss a state that is lower only once they have moved. At a charge of 0 the state that counts is that search's, with three unpaired electrons, and lies 0.80 eV below the state with one unpaired electron from which the search began, which is part of its gain on relaxing.", "At a charge of +2 the defect was also relaxed from the structure and spin that it has in DD-RSH-CAM, which gave no clearly lower state that it holds tightly. At a charge of +1 the defect was also relaxed from the structure and spin that it has in DD-RSH-CAM, which gave no clearly lower state that it holds tightly.", "As the Fermi level rises through the gap, the defect's charge goes from +2 to +1, then 0. (+2/+1) lies 0.25 eV above the valence-band top and 3.07 eV below the conduction-band bottom. (+1/0) lies 1.68 eV above the valence-band top and 1.63 eV below the conduction-band bottom.", "Counting from the valence-band top, the study from r²SCAN's energies, in HSE06's gap of 3.27 eV on r²SCAN's structure, has (+2/+1) at 0.67 eV; (+1/0) at 2.59 eV. That study's energy at a charge of 0 isn't plain r²SCAN's, whose self-interaction tends to spread a carrier. The trapped electron's energy is taken from its orbital, as calculated in the same structure without that carrier.", "At a charge of +1, it has 6 O at 1.93 to 1.97 Å, where Zn had 6 O at 2.05 to 2.21 Å. At a charge of +2, with one unpaired electron and 87% of the atoms' spin on one Co, it has 6 O at 1.88 to 1.94 Å, where Zn had 6 O at 2.05 to 2.21 Å. At a charge of 0, with three unpaired electrons and 90% of the atoms' spin on one Co, it has 6 O at 2.07 to 2.18 Å, where Zn had 6 O at 2.05 to 2.21 Å.", "The defect's own relaxation in HSE06 gained 0.06 eV at +2, 0.03 eV at +1 and 0.87 eV at 0. With self-interaction taken out, the study in r²SCAN traps an electron 0.68 eV from the conduction-band bottom, at a charge of 0. Methods can differ by half an eV or more on such a carrier, even on one structure.", "At a charge of +2 the defect can capture an electron from the conduction-band bottom, which frees 3.07 eV. Its luminescence isn't settled, since its levels aren't, so these numbers are only for information. The atoms then move, by 1.4 amu^½ Å in mass-weighted distance, and give 0.71 eV to phonons, so the emission peaks at 2.35 eV. Of that relaxation, 0.28 eV is the correction for the cell's size, mostly for the ions' polarisation beyond it. The motion and its forces are only those within the cell. By the forces that set off that motion, the phonons' mean energy is 68 meV, and so the Huang–Rhys factor is 11. That makes the band 0.52 eV wide at half its height in the cold, and 0.56 eV at 300 K. The two states' parabolas cross 1.9 eV up, which is the classical barrier to capture without light. Any error in HSE06's gap passes into these energies.", "At a charge of 0 and −1 at least one starting structure didn't settle, or moved atoms too far out for this cell, and is left out. Where Co has a partly filled d or f shell, its levels are less sure, since its starting structures and spins come from semilocal functionals, and a hybrid too can misplace such a shell. That near the valence-band top, and at so high a charge, (+2/+1) may not lie in the gap at all, given the error of the correction for the cell's size."], "on DD-RSH-CAM": ["The defect's levels aren't settled, since at a charge of 0 a run didn't finish or didn't settle. The study goes on without counting those runs of the defect, so none of the numbers below is settled.", "Our DFT code then relaxed the perfect cell and six of the defect's structures in DD-RSH-CAM, on the same lattice. The perfect cell's atoms moved by up to 0.04 Å, which gained 0.55 eV, and the defect's structures were given the same moves beforehand. The valence-band top and the gap of 4.78 eV are DD-RSH-CAM's by our DFT code for the crystal's own cell, whose atoms were relaxed likewise, but on a k-mesh and with its symmetry kept. That widened the gap by 0.08 eV. DD-RSH-CAM's share of exact exchange falls from 100% at short range to 24% at long range, which is the inverse of the crystal's electronic permittivity, and is half way between at 0.3 Å.", "At each structure's end our DFT code searched for a lower electronic state, with the net spin free. The atoms were held in that search, so it can miss a state that is lower only once they have moved. At a charge of +2 the state that counts is that search's, with three unpaired electrons, and lies 1.03 eV below the state with one unpaired electron from which the search began, which is part of its gain on relaxing. At a charge of +1 the state that counts is that search's, with four unpaired electrons, and lies 1.26 eV below the state with no net spin from which the search began, which is part of its gain on relaxing. At a charge of 0 the state that counts is that search's, with three unpaired electrons, and lies 1.37 eV below the state with one unpaired electron from which the search began, which is part of its gain on relaxing.", "At a charge of +2 the defect was also relaxed from the structure and spin that it has in HSE06, which gave no clearly lower state that it holds tightly. At a charge of +1 the defect was also relaxed from the structure and spin that it has in HSE06, which gave no clearly lower state that it holds tightly.", "As the Fermi level rises through the gap, the defect's charge goes from +2 to +1, then 0. (+2/+1) lies 0.60 eV above the valence-band top and 4.18 eV below the conduction-band bottom. (+1/0) lies 2.63 eV above the valence-band top and 2.15 eV below the conduction-band bottom.", "Counting from the valence-band top, the study from r²SCAN's energies, in HSE06's gap of 3.3 eV, has (+2/+1) at 0.67 eV; (+1/0) at 2.59 eV. That puts (+2/+1) 2.60 eV and (+1/0) 0.68 eV below HSE06's conduction-band bottom. That study's energy at a charge of 0 isn't plain r²SCAN's, whose self-interaction tends to spread a carrier. The trapped electron's energy is taken from its orbital, as calculated in the same structure without that carrier.", "At a charge of +1, with four unpaired electrons and 85% of the atoms' spin on one Co, it has 6 O at 1.97 to 2.09 Å, where Zn had 6 O at 2.05 to 2.21 Å. At a charge of +2, with three unpaired electrons and 71% of the atoms' spin on one Co, it has 6 O at 1.93 to 2.12 Å, where Zn had 6 O at 2.05 to 2.21 Å. At a charge of 0, with three unpaired electrons and 93% of the atoms' spin on one Co, it has 6 O at 2.08 to 2.18 Å, where Zn had 6 O at 2.05 to 2.21 Å.", "The defect's own relaxation in DD-RSH-CAM gained 1.09 eV at +2, 1.30 eV at +1 and 1.51 eV at 0. With self-interaction taken out, the study in r²SCAN traps an electron 0.68 eV from the conduction-band bottom, at a charge of 0. Methods can differ by half an eV or more on such a carrier, even on one structure.", "At a charge of 0 the defect can capture a hole from the valence-band top, which frees 2.63 eV. Its luminescence isn't settled, since its levels aren't, so these numbers are only for information. The atoms then move, by 1.5 amu^½ Å in mass-weighted distance, and give 1.11 eV to phonons, so the emission peaks at 1.52 eV. Of that relaxation, 0.31 eV is the correction for the cell's size, mostly for the ions' polarisation beyond it. The motion and its forces are only those within the cell. By the forces that set off that motion, the phonons' mean energy is 65 meV, and so the Huang–Rhys factor is 17. That makes the band 0.63 eV wide at half its height in the cold, and 0.69 eV at 300 K. The two states' parabolas cross 0.52 eV up, which is the classical barrier to capture without light. Any error in DD-RSH-CAM's gap passes into these energies.", "At a charge of 0 and −1 at least one starting structure didn't settle, or moved atoms too far out for this cell, and is left out. Where Co has a partly filled d or f shell, its levels are less sure, since its starting structures and spins come from semilocal functionals, and a hybrid too can misplace such a shell."]}, "run_times": ["HSE06 single point, with a search for lower states, in our DFT code (112 atoms): 18 s on one H100.", "HSE06 relaxation, with a search for lower states, in our DFT code (112 atoms): 21 s on one H200.", "HSE06 band edges of the host in our DFT code (28 atoms): 30 s on 16 vCPUs (AMD EPYC).", "HSE06 relaxation of the host's own cell in our DFT code (28 atoms): 87 s on 8 vCPUs (AMD EPYC).", "HSE06 band edges of the host in our DFT code (28 atoms): 61 s on 8 vCPUs (AMD EPYC).", "HSE06 relaxation, with a search for lower states, in our DFT code, 6 runs (112 atoms): 2,023 to 7,338 s each on 16 vCPUs (AMD EPYC, Intel Xeon).", "DD-RSH-CAM single point, with a search for lower states, in our DFT code, 2 runs (112 atoms): 419 to 1,483 s each on 16 vCPUs (AMD EPYC).", "DD-RSH-CAM relaxation, with a search for lower states, in our DFT code, 7 runs (112 atoms): 544 to 27,018 s each on 16 vCPUs (AMD EPYC, Intel Xeon).", "DD-RSH-CAM band edges of the host in our DFT code (28 atoms): 41 s on 16 vCPUs (AMD EPYC).", "DD-RSH-CAM relaxation of the host's own cell in our DFT code (28 atoms): 169 s on 8 vCPUs (Intel Xeon).", "DD-RSH-CAM band edges of the host in our DFT code (28 atoms): 123 s on 8 vCPUs (AMD EPYC).", "HSE06 single point, with a search for lower states, in our DFT code (112 atoms): 345 s on 16 vCPUs (Intel Xeon)."]}